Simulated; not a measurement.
{"formula": "LiCa2Si3", "space_group": "Pnnm", "property": "Bader charges", "method": {"name": "r²SCAN, with Bader's analysis of the density", "program": "our DFT code", "known_error": "In our tests on over 100 crystals, our DFT code's and VASP's mean charges of an element differed by 0.01 e in the median, and by about 0.3 e at most, in perchlorates, where our DFT code's match a calculation with all the electrons."}, "notes": ["Sites are numbered by element in the order of the structure's list, and are given only where an element's atoms differ by 0.05 e or more.", "A Bader charge is not an oxidation state: in a salt it's usually smaller, and in an alloy it also counts how the atoms share the space.", "Our own script averages the atoms' charges, and gives any maximum of the density on a bond between two like atoms of a non-metal or metalloid to those atoms.", "Electrons between the atoms, as in an electride, count as an atom's unless the density has a maximum there."], "caution": "The crystal's structure or ground state is in some doubt; see the notes after the results.", "values": {"mean_charges_e": {"Li": 0.85, "Ca": 1.37, "Si": -1.2}, "charges_of_unlike_sites_e": {"Ca1": 1.4, "Ca2": 1.34, "Si1": -1.25, "Si2": -1.18, "Si3": -1.16}, "mean_basin_volumes_Å3": {"Li": 3.8, "Ca": 14.7, "Si": 31.9}}, "structure": {"cell": {"a": 10.496, "b": 11.23, "c": 4.378}, "sites": [["Li", "4g", 0.1398, 0.2186, 0], ["Ca", "4g", 0.178, 0.9265, 0], ["Ca", "4g", 0.4495, 0.1507, 0], ["Si", "4g", 0.1081, 0.4609, 0], ["Si", "4g", 0.2446, 0.6329, 0], ["Si", "4g", 0.4651, 0.5985, 0]], "relaxed_in": "r²SCAN", "starting_structure": "a measured one from the Crystallography Open Database"}, "ground_state": {"method": "r²SCAN", "program": "our DFT code", "energy_above_hull_meV_per_atom": 0, "magnetic_order": "none"}, "notes_on_the_results": {"notes": ["The remaining notes are on the crystal's structure and ground state.", "Learned potentials relaxed some other structures of this formula and put them higher, and DFT didn't calculate them, so one may still be lower."]}, "run_times": {"this_property": ["Our DFT code, r²SCAN single point with Bader charges (24 atoms, 192 k-points): 17 s on 16 vCPUs (AMD EPYC)."]}}